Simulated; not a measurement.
{"guest": "P", "face": "Rh(100)", "about": "P in place of Rh, from the face inwards. That bears on whether it gathers at the face of a growing film of Rh, or is buried in it.", "method": "Plane-wave PAW DFT in VASP 6.6.1, with its usual datasets at 450 eV. rev-vdW-DF2 made the structures, from the proposals of the learned potential PET-MAD. RPBE, BEEF-vdW and r²SCAN+rVV10 are single points on those, with all lengths scaled to each one's own lattice. The face is an ideal one, in a small cell with no other defect, and energies are electronic unless they say otherwise. The slab is Rh48, 9.4 Å thick with its lowest 16 atoms held, in a cell of 0.58 nm² by 23 Å. Its k-mesh is 3×3 for structures and 5×5 for energies, which are extrapolated from a Gaussian smearing of 0.2 eV, and have a dipole correction. The slab's runs have no spin, and each state was tested for a magnet from one start in rev-vdW-DF2. Against rev-vdW-DF2's, lengths are +1.2% in RPBE, +1.2% in BEEF-vdW, -0.3% in r²SCAN+rVV10. The guest is counted from PH3 less 3/2 H2, in the gas, and the atom that it replaces from solid Rh.", "search": "One Rh atom was replaced in each of 3 of its planes. At each site, PET-MAD relaxed 32 starts up to 1.5 Å off the site, and DFT the lowest one or two that stayed within 2.4 Å of it and left the other atoms on theirs. Any structure in which whole planes of the film had slid was set aside, even if lower, since these values are for the unfaulted film. The guest may be lower between the atoms, on top of the face, or where a neighbour has filled the site, none of which is sought here, and nor is any barrier.", "known_errors": ["Our check against measurements, mostly quoted ones, had only lone atoms in pure metals, with no halogen and only two on a lattice site. It added the interstitials' zero-point energies. For the deepest H's energy against the enthalpy of solution in the bulk, in 14 cases (H), rev-vdW-DF2 was off by a mean 0.11 eV (24% of their mean size), and by 21% in the changes between them, which met our mark. The first figure is 42% in RPBE, 52% in BEEF-vdW and 23% in r²SCAN+rVV10. For the face's state against the deepest, beside the enthalpy of segregation, in 15 cases (C, S, Si and H), rev-vdW-DF2 was off by a mean 0.29 eV (23% of their mean size), and by 56% in the changes between them, which missed our mark. The first figure is 25% in RPBE, 25% in BEEF-vdW and 30% in r²SCAN+rVV10. Those on a lattice site were off by 0.70 eV (50%) and 0.75 eV (79%), against measurements that we had marked beforehand as weak.", "In random samples, the differences between a case's states and tops moved by a mean 0.01 eV (1% of their mean size) and at most 0.10 eV, in 174 cases, with two more k-points each way in rev-vdW-DF2. Lone atoms' formation energies then moved by a mean 0.01 eV (1% of their mean size) and at most 0.14 eV, in 171 cases. The Bader charges' grid wasn't tested.", "Our DFT code, a second code with its own datasets, differed on the energies between states and tops by a mean 0.02 eV (1% of their mean size) and at most 0.14 eV, in 122 cases, and in r²SCAN+rVV10 by a mean 0.02 eV (1% of their mean size) and at most 0.15 eV, in 122 cases. It didn't repeat the formation energies.", "On lattice sites, a larger slab moved those differences in rev-vdW-DF2 by a mean 0.11 eV (13% of their mean size) and at most 0.53 eV, in 18 cases, and the formation energies by a mean 0.09 eV (5% of their mean size) and at most 0.59 eV, in 20 cases.", "Between the atoms, a larger slab moved those differences in rev-vdW-DF2 by a mean 0.08 eV (4% of their mean size) and at most 0.37 eV, in 9 cases, and the formation energies by a mean 0.05 eV (4% of their mean size) and at most 0.20 eV, in 9 cases.", "With three times the starts, on the same potential, 1 of 119 states and 1 of 15 tops were new or over 0.05 eV lower."], "sites": [{"site_under_the_outermost_atoms_Å": 0.0, "the_guest_lies": "in the site", "formation_energy_eV": {"rev-vdW-DF2": -1.88, "RPBE": -1.35, "BEEF-vdW": -1.63, "r²SCAN+rVV10": -1.88, "range": "0.53 eV, 31% of their mean size", "signs": "agree"}, "energy_over_that_at_3.7_Å_eV": {"rev-vdW-DF2": -1.51, "RPBE": -1.46, "BEEF-vdW": -1.42, "r²SCAN+rVV10": -1.64, "range": "0.22 eV, 15% of their mean size", "signs": "agree"}, "in_rev-vdW-DF2": {"move_off_the_site_Å": 0.26, "height_over_the_clean_face's_outermost_atoms_Å": -0.26, "nearest_neighbours_Å": {"Rh": [2.46, 2.46, 2.46, 2.46, 2.71, 2.71, 2.71, 2.72]}, "bader_charge_e": -0.05, "largest_move_of_a_film_atom_Å": 0.03, "it_and_its_neighbours_Å": "P 0.00 0.00 -0.26; Rh 0.00 1.90 -1.82; Rh 1.90 0.00 -1.82; Rh -1.90 0.00 -1.82; Rh 0.00 -1.90 -1.82; Rh 1.90 1.90 0.02; Rh 1.90 -1.91 0.02; Rh -1.91 1.90 0.02; Rh -1.91 -1.91 0.02"}}, {"site_under_the_outermost_atoms_Å": 1.8, "the_guest_lies": "in the site", "formation_energy_eV": {"rev-vdW-DF2": -0.77, "RPBE": -0.4, "BEEF-vdW": -0.67, "r²SCAN+rVV10": -0.75, "range": "0.37 eV, 57% of their mean size", "signs": "agree"}, "energy_over_that_at_3.7_Å_eV": {"rev-vdW-DF2": -0.4, "RPBE": -0.51, "BEEF-vdW": -0.46, "r²SCAN+rVV10": -0.51, "range": "0.11 eV, 23% of their mean size", "signs": "agree"}, "in_rev-vdW-DF2": {"move_off_the_site_Å": 0.68, "height_over_the_clean_face's_outermost_atoms_Å": -1.15, "nearest_neighbours_Å": {"Rh": [2.3, 2.31, 2.31, 2.31, 2.72, 2.74, 2.77, 2.78]}, "bader_charge_e": 0.21, "largest_move_of_a_film_atom_Å": 0.1, "it_and_its_neighbours_Å": "P 0.00 0.00 -1.15; Rh 1.97 0.01 0.05; Rh -0.03 -1.97 0.04; Rh -0.03 1.98 0.03; Rh -1.99 0.01 0.02; Rh 1.85 -1.87 -1.85; Rh 1.85 1.89 -1.85; Rh -1.91 -1.87 -1.85; Rh -1.91 1.89 -1.86"}}, {"site_under_the_outermost_atoms_Å": 3.7, "the_guest_lies": "in the site", "formation_energy_eV": {"rev-vdW-DF2": -0.37, "RPBE": 0.11, "BEEF-vdW": -0.21, "r²SCAN+rVV10": -0.24, "range": "0.48 eV, 206% of their mean size", "signs": "differ"}, "in_rev-vdW-DF2": {"move_off_the_site_Å": 0.05, "height_over_the_clean_face's_outermost_atoms_Å": -3.69, "nearest_neighbours_Å": {"Rh": [2.62, 2.62, 2.63, 2.63, 2.69, 2.7, 2.7, 2.71, 2.72, 2.72, 2.73, 2.73]}, "bader_charge_e": -0.04, "largest_move_of_a_film_atom_Å": 0.04, "it_and_its_neighbours_Å": "P 0.00 0.00 -3.69; Rh 1.87 -0.01 -1.85; Rh -0.01 1.88 -1.85; Rh -0.01 -1.89 -1.86; Rh -1.89 -0.01 -1.86; Rh 1.90 1.90 -3.75; Rh 1.90 -1.91 -3.75; Rh -1.92 1.90 -3.75; Rh -1.92 -1.91 -3.75; Rh 1.88 -0.01 -5.64; Rh -0.01 1.88 -5.64; Rh -0.01 -1.90 -5.64; Rh -1.90 -0.01 -5.64"}}], "doubts": ["Some of these results are doubtful; see the notes after them."], "notes_on_the_results": {"doubts": ["The state at 1.8 Å isn't the lowest that was found. A structure with the guest over 2.4 Å from the site lies 0.49 eV lower, in rev-vdW-DF2 on the structures' mesh, and such structures weren't sought for themselves."]}, "run_times": ["rev-vdW-DF2 single points on a crystal at several volumes in VASP (1 atoms): 361 s on 16 vCPUs (AMD EPYC).", "RPBE single points on a crystal at several volumes in VASP (1 atoms): 28 s on 16 vCPUs (Intel Xeon).", "BEEF-vdW single points on a crystal at several volumes in VASP (1 atoms): 242 s on 16 vCPUs (Intel Xeon).", "r²SCAN+rVV10 single points on a crystal at several volumes in VASP (1 atoms): 82 s on 16 vCPUs (AMD EPYC).", "a search with the learned potential PET-MAD, 4 runs (48 atoms): 43 to 92 s each on 16 vCPUs (AMD EPYC).", "rev-vdW-DF2 relaxation of a slab in VASP, with the learned potential PET-MAD choosing the steps, 7 runs (48 atoms): 639 to 2,257 s each on 16 vCPUs (AMD EPYC, Intel Xeon).", "rev-vdW-DF2 single point on a slab in VASP, with Bader's charges by critic2, 5 runs (48 atoms): 791 to 1,003 s each on 16 vCPUs (AMD EPYC, Intel Xeon).", "RPBE, BEEF-vdW and r²SCAN+rVV10 single points on a slab in VASP, 4 runs (48 atoms): 2,916 to 6,031 s each on 16 vCPUs (AMD EPYC, Intel Xeon).", "rev-vdW-DF2 test for spin in VASP, 4 runs (48 atoms): 1,661 to 4,755 s each on 16 vCPUs (AMD EPYC).", "rev-vdW-DF2 relaxation of a molecule, and its single points in four functionals, in VASP, 2 runs (2 to 4 atoms): 132 to 197 s each on 16 vCPUs (AMD EPYC)."]}